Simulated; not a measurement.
{"formula": "ZnSc2O4", "space_group": "Fd-3m", "property": "point defect", "of": {"defect": "Sc vacancy"}, "method": {"name": "HSE06 supercell at one k-point, with the atoms held where r²SCAN left them after a search in PBEsol, and corrected for its size", "program": "VASP 6.6.1, with our DFT code for the band gap and the permittivities, and pydefect 0.10.1 for the correction", "known_error": "This sort of defect wasn't checked systematically, but donors' levels deeper than 0.1 eV were 0.3 eV from measured ones on average, and anion vacancies' 0.5 eV; it binds localised holes less deeply than our study in r²SCAN, by up to 2 eV in the widest gaps."}, "notes": ["VASP then ran HSE06 on six of the defect's structures and on the perfect cell, with the atoms held. Those are the states that were stable in r²SCAN or might become so, and the hybrid hasn't tested any other charge. The valence-band top is the perfect cell's highest level, moved by r²SCAN's step from its k-point to the true top, and the gap of 4.9 eV is HSE06's by our DFT code.", "The remaining notes are on the crystal's structure and ground state.", "The gap in r²SCAN is typically 20 to 30% too narrow, by our tests."], "caution": "Some of these results are doubtful; see the notes after them.", "structure": {"origin_choice": 2, "cell": {"a": 8.727}, "sites": [["Zn", "8a", 0.125, 0.125, 0.125], ["Sc", "16d", 0.5, 0.5, 0.5], ["O", "32e", 0.2587, 0.2587, 0.2587]], "relaxed_in": "r²SCAN", "starting_structure": "a calculated one from the Open Quantum Materials Database"}, "values": {"stable_charges": null, "transition_levels": null}, "ground_state": {"method": "r²SCAN", "program": "our DFT code", "energy_above_hull_meV_per_atom": 41, "magnetic_order": "none"}, "notes_on_the_results": {"notes": ["Charges from +3 to −3 were calculated, in a supercell of 84 atoms whose images lie 10.7 Å apart. There, at one mean-value k-point, away from Γ, VASP relaxed 31 defect structures with PBEsol, and then, with r²SCAN, the best at each charge that the defect held. A relaxation stops, often at its first step in the second functional, once it is predicted to gain under 4 meV more in the first or 8 meV in the second, and that gain is counted. One that runs out of steps may have up to 50 meV left. The size correction (after Kumagai and Oba) uses a static permittivity of 15.5.", "Its levels in HSE06 aren't settled, since not every run finished soundly.", "Counting from the valence-band top, the study from r²SCAN's energies, in the same gap, has (+1/−2) unsettled at 1.19 eV; (−2/−3) at 1.95 eV. That study's energy at a charge of −2 isn't plain r²SCAN's, whose self-interaction tends to spread a carrier. The trapped hole's energy is taken from its orbital, as calculated in the same structure without that carrier. Not all of that study's levels are settled.", "These further numbers aren't settled. By HSE06's own states, at +3, +1, 0, −2 and −3, (+1/−2) lies 1.44 eV above the valence-band top, and (−2/−3) lies 1.70 eV above the valence-band top."]}, "run_times": {"this_property": ["Our DFT code, r²SCAN single point (14 atoms, 4×4×4 k-mesh): 3 s on 4 vCPUs (AMD EPYC 9R45).", "Our DFT code, HSE06 single point (14 atoms, 3×3×3 k-mesh): 9 s on 16 vCPUs (AMD EPYC).", "Our DFT code, r²SCAN single point with band energies (14 atoms, 5×5×5 k-mesh, bands at 4 k-points): 6 s on 4 vCPUs (Intel Xeon Platinum 8375C).", "Our DFT code, r²SCAN DFPT Γ-point phonons, permittivity and Born charges with their ground state (14 atoms, 4×4×4 k-mesh, further k-points of its own for the field's response): 87 s on 4 vCPUs (Intel Xeon Platinum 8375C).", "pydefect, finite-size charge corrections, 45 runs: 2 to 4 s each on 4 vCPUs, summing to 1.7 min.", "Its runs, timed or not, include those on the perfect crystal, and the semilocal search for the defect's structures."]}}